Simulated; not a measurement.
{"formula": "BaNb2As2", "space_group": "I4/mmm", "property": "orbital make-up of the electronic states", "method": {"name": "r²SCAN, with Löwdin's projections of the states", "program": "our DFT code", "known_error": "In our tests on 61 crystals, our DFT code and VASP agreed within 0.05 eV on a centre and 1 point on a share nine times in ten, but another choice of orbitals often changes a share by 10 to 60% of itself, and typically moves a centre by 0.1 eV, or by 0.3 for an early metal's d and 0.7 for a metal's p."}, "notes": ["Our DFT code projects the states on free atoms' orbitals, made orthogonal by Löwdin's method, and our own script averages over energy, so counts and shares are approximate.", "A shell's centre is the mean energy of the middle 80% of its filled states, over all its element's atoms, and its marks are the means around their 10% and 90% points. Its count includes its share of the bonds, so a formally empty shell has one too.", "Energies are from the Fermi level, and states are counted down to −17 eV. A shell may have gaps between its marks, so its centre is a mean and needn't be a level. Weight in a distant band can pull a mark far out, and the centre too.", "Densities of states are of both spins, and are converged to about 5%, except beside narrow peaks and in dips. Those at the Fermi level are averaged over about 0.1 eV, so beside a steep edge they take in its tail.", "The rest of the states lies in shells that aren't named, such as most elements' outer s, or in no orbital, as between the atoms. Most metals' empty p shells aren't projected on, so their neighbours' counts and shares take in part of that weight.", "The empty d shell of Ba is projected on for the shares, and not for the counts.", "The d shell of Ba is wide enough to take in part of the neighbours' states, so its weight at the Fermi level can be too high.", "These states are calculated without spin–orbit coupling, which would split Ba 5p."], "structure": {"cell": {"a": 4.066, "c": 14.307}, "sites": [["Ba", "2a", 0, 0, 0], ["Nb", "4d", 0, 0.5, 0.25], ["As", "4e", 0, 0, 0.3701]], "relaxed_in": "r²SCAN", "starting_structure": "a calculated one from the Alexandria database"}, "values": {"filled_shells": {"Ba 5p": {"electrons_per_atom": 6.0, "centre_eV": -13.84, "lower_mark_eV": -14.3, "upper_mark_eV": -13.0}, "Nb 4d": {"electrons_per_atom": 4.3, "centre_eV": -2.06, "lower_mark_eV": -5.5, "upper_mark_eV": -0.5}, "As 4s": {"electrons_per_atom": 1.6, "centre_eV": -11.02, "lower_mark_eV": -11.7, "upper_mark_eV": -8.1}, "As 4p": {"electrons_per_atom": 4.0, "centre_eV": -3.13, "lower_mark_eV": -4.4, "upper_mark_eV": -1.5}}, "states_at_the_fermi_level_per_eV_per_atom": 0.44, "mean_states_per_eV_per_atom_in_ranges_from_the_fermi_level": {"−1.5 to 0 eV": 0.71, "−0.3 to 0 eV": 0.44, "0 to 0.3 eV": 0.4, "0 to 1.5 eV": 0.41}, "shares_at_the_fermi_level_percent": {"Nb 4d": 74, "As 4p": 17, "Ba 5d": 5, "As 4s": 2, "the rest": 3}, "states_at_the_fermi_level_per_eV_per_atom_of_its_element": {"Ba 5d": 0.11, "Nb 4d": 0.81, "As 4s": 0.019, "As 4p": 0.18}}, "ground_state": {"method": "r²SCAN", "program": "our DFT code", "energy_above_hull_meV_per_atom": 21, "magnetic_order": "none"}, "notes_on_the_results": {"notes": ["Within 1.5 eV of the Fermi level the density of states, per eV and atom and averaged over about 0.1 eV, is highest (1.15) at −0.75 eV. It stays above half of that from −1.38 to −0.53 eV. Within 1.5 eV of the Fermi level it is lowest (0.29) at +0.55 eV."]}, "run_times": {"this_property": ["Our DFT code, r²SCAN single point with density of states, 2 runs (5 atoms, 9×9×9 k-mesh, 17×17×17 k-mesh for the density of states): 12 to 13 s each on 16 vCPUs (AMD EPYC).", "Of these, the runs added for the analysis of the shells (methods run: r²SCAN) used 3.5 vCPU-minutes.", "Of these, the runs added for the analysis of the Fermi level (methods run: r²SCAN) used 3.2 vCPU-minutes.", "A calculation may also rest on runs that weren't added for it."]}}